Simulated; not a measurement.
{"formula": "CuN3", "space_group": "I4_1/amd", "property": "the gap in a hybrid made for molecules, with unscreened exchange at long range", "method": {"name": "a long-range corrected hybrid, starting from the crystal as relaxed in r²SCAN", "program": "dft", "settings": {"hybrid": "LC-wPBE"}, "run_in": "LC-ωPBE", "as_run": ["The DFT code calculated the crystal as relaxed in r²SCAN, with no atom moved, in LC-ωPBE, which has no exact exchange at short range and 100% at long range, on PBE."], "in_general": "CAM-B3LYP (Yanai et al., 2004) and LC-ωPBE (Vydrov and Scuseria, 2006) lack a crystal's screening. Spin–orbit coupling and zero-point motion are left out. Allowing for those, in our tests CAM-B3LYP's gaps were 1 to 3 eV too wide in semiconductors and main-group oxides, and LC-ωPBE's 4 to 5, reaching 5 and 7 with partly filled d shells. CAM-B3LYP was within about 1 eV in alkali halides and alkaline-earth fluorides. The DFT code gives the levels and the moments. Our own scripts find the band edges, taking levels between the k-mesh's points from a like hybrid of shorter range."}, "notes": ["The DFT code calculated the crystal as relaxed in r²SCAN, with no atom moved, in LC-ωPBE, which has no exact exchange at short range and 100% at long range, on PBE."], "values": {"band_gap_by_LC-ωPBE_in_eV": 6.94}, "structure": {"origin_choice": 2, "cell": {"a": 8.355, "c": 5.779}, "sites": [["Cu", "8c", 0, 0, 0], ["N", "8d", 0, 0, 0.5], ["N", "16h", 0, 0.0562, 0.6864]], "relaxed_in": "r²SCAN", "starting_structure": "a measured one from the Crystallography Open Database"}, "notes_on_the_results": {"notes": ["Band gap (LC-ωPBE): 6.94 eV, direct, at Γ. r²SCAN's own gap is 1.38 eV, and direct."]}, "run_times": {"this_calculation": ["LC-ωPBE single point (16 atoms, 5×5×5 k-mesh): 50 s on 16 vCPUs (AMD EPYC).", "The DFT code, double-range-separated hybrid single point with band energies (16 atoms, 5×5×5 k-mesh, bands at 3 k-points): 58 s on 16 vCPUs (AMD EPYC).", "Together these used 29 vCPU-minutes."]}}